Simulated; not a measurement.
{"title": "A matched pair for the selective deposition of Ru: RuO₄, with no inhibitor, on Ru(0001) and on Ta₂O₅", "precursor": "RuO₄ [ruthenium tetroxide]", "co-reactant": "H₂ [hydrogen]", "series": ["Selective deposition: each precursor, with no inhibitor, on two surfaces. The first is bare Ru(0001), and the second is amorphous Ta₂O₅ with 4.7 OH per nm²", "Selective deposition: RuO₄ [ruthenium tetroxide], with no inhibitor, on two surfaces. The first is bare Ru(0001), and the second is each member in turn"], "method": "Plane-wave PAW DFT, on periodic slabs. Learned potentials quenched any glass and proposed the poses and paths, and r²SCAN+rVV10 refined the lowest, so it gives the structures, bond lengths and charges. The other functionals' energies are single points on those structures, with hybrids only where the slab has a gap. A lower pose or path may exist, and only a few sorts of first reaction were searched.", "known_errors": "Such calculations failed our test of whether they predict a measured selectivity. A kinetic rule, which we fixed beforehand, turned their energies into a call of growth on one surface, on the other, or with no selectivity. It was right for 22 of 50 published cases (44%), where always saying “no selectivity” is right for 25. Of the 25 selective cases it got 6 and had 3 backwards, and it called 9 of the other 25 selective. Where all the functionals agreed it was right for 19 of 38. On 24 further cases it got 11, as does that same guess. This tests the slabs, the energies and that rule together, and says nothing of any one energy's accuracy. The simpler comparisons of rates that are given here weren't tested themselves, and neither they nor the methods' agreement should be read as a forecast of whether or where a film grows. Each surface is one small, ideal patch, which is taken to stay as it is. A rate is that of the most reactive site that was found, however scarce, so a face with few such sites can seem as reactive as one with many. Steps, grain boundaries, dirt, later reactions, the precursor's decomposition in the gas and the growth of nuclei are left out, so a ratio of first steps' rates isn't a film's selectivity. This method's transition states missed our check against measurements: r²SCAN+rVV10 put 18 of 19, mostly of small molecules on silicon and metals, lower against the gas than experiments do, and was off by 0.38 eV on average (76% of their mean size, or 3.7 decades in a rate at 250 °C), and rev-vdW-DF2 by 0.30 eV (59%). A second check judged r²SCAN+rVV10's mean errors by pass marks that we fixed beforehand. Its measurements are mostly of small molecules, and its desorptions mostly of weakly bound ones, near 200 K. The 55 free-energy barriers to desorption from metals were 22% off, mostly too high, which passes, but is no better than guessing one value for all (rev-vdW-DF2 was 30% off, mostly too low, and misses). Without Au and Ag r²SCAN+rVV10's error is 32%, which would miss. The 31 on bare oxides and graphite were 18% off, which passes (rev-vdW-DF2 was 29% off, and misses). The 20 prefactors of desorption were 1.5 decades off, mostly too high, which only just passes, but is no better than guessing one value for all. The 16 free-energy barriers to a first reaction on metals were 26% off, mostly too low, which misses (rev-vdW-DF2 was 26% off, mostly too low, and misses). The 14 free-energy barriers to a layer's decomposition on metals were 51% off, mostly too high, which misses, and is no better than guessing one value for all (rev-vdW-DF2 was 50% off, and misses). The worst was four times too high, in a perfect layer that left its fragments no free site, and 3 more layers gave no value. The 10 chances that a precursor reacts at a collision were 4.2 decades off, too high in 8, which misses, and is no better than guessing one value for all (rev-vdW-DF2 was 4.0 decades off, too high in 8, and misses). About half of those references are our estimates from the dose that saturates a face, whereas the calculation is for its best site. The 12 chances that H₂ or CH₄ reacts at a collision with a metal were 1.6 decades off, too high in 12, which passes (rev-vdW-DF2 was 1.0 decades off, too high in 10, and passes). The 43 full layers' densities were 27% off, which misses. On metals the outcome was right for 42 of 43 molecules that react on heating, and 18 of 27 that leave whole, which misses. Another 5 of its slowest cases hadn't ended. No rate was checked for a precursor of Mo, Ru or Hf, on a native oxide, or for any precursor on a layer. The Ta₂O₅ slab isn't in its lowest form. The values here count from the slab as it was prepared, unless they say otherwise.", "definitions": "Energies are electronic ones, in eV, with no zero-point term. A binding energy, a top and a reaction energy count from the surface and the molecule apart, and are negative where they lie lower. A reaction's top is its highest saddle, or what stands in for one, and its products may lie higher still. Its barrier is that top above the whole molecule's bound state, as it's given. No barrier was searched between that state and the gas or a path's start, so the desorption barrier is taken as the binding's size. A reaction's values are those of the site where its path was followed, and its product may lie lower at another. A table of the fastest reaction's rates takes each method's own fastest at each temperature. A star marks what is bound to the surface, and ·H a molecule or ligand that has taken up a hydrogen.", "rates": {"about": "Rates are by transition-state theory, from each named method's energies on r²SCAN+rVV10's structures, with a value for each temperature. The spread is the range of the methods' logarithms. rev-vdW-DF2 and optB88-vdW are close kin, so their agreement shows little. Gases are ideal, with their translation, rigid rotation, symmetry number and spin. Calculated vibrations are r²SCAN+rVV10's harmonic ones, of the whole molecule and of the surface's light atoms that it engages. A small imaginary one counts as real, and any under 50 cm⁻¹ is raised to that. Every site is taken to cover 0.2 nm², to match the calculated one, to ignore its neighbours and to trap each molecule that strikes it while it's empty. Desorption follows from that by detailed balance. “At once” marks a constant over kT/h, about 10¹³ s⁻¹, where this theory fails and no spread is given. A reaction's rate is how fast an unreacted site is converted for good, if that were its only reaction. A product can fall back until its by-product leaves, or until a further step uses it up, which is assumed to take a second. Only the time that a site spends unreacted is counted, so a rate can exceed that step's. An H atom that splits off an arriving molecule on a metal is assumed not to return. The rate includes the wait for a molecule, so it can't exceed the collisions, and methods that all reach that limit may still differ on the barrier. Tunnelling, other conformers and a weakly bound molecule's free gliding are left out, so the spread isn't the whole error. These are single steps on an ideal face, and not rates of growth.", "celsius": [150, 250, 350], "pressures_Pa": {"precursor": 10, "co-reactant": 100}}, "surfaces": {"Ru(0001)": {"is": "bare Ru(0001)", "work_function_eV": {"r²SCAN+rVV10": 5.15}}, "Ta₂O₅": {"is": "amorphous Ta₂O₅ with 4.7 OH per nm²", "note": "This is one patch of 1.3 nm² of one glass, whose sites differ from each other and from other patches'.", "slab's_band_edges_from_the_vacuum_eV": {"r²SCAN+rVV10": {"highest_filled": -6.63, "lowest_empty": -2.87}, "HSE06-D3(BJ)": {"highest_filled": -7.41, "lowest_empty": -2.54}}}}, "precursor_on_the_clean_surfaces": {"Ru(0001)": {"cell": "1.01 nm², 64 atoms before the gas, 3×3 k-points and 540 eV", "doubts": ["Some of these results are doubtful; see the notes after them."], "whole_molecule": {"held_by": "9 bonds between its O and the face's Ru and 1 bond between its Ru and the face's Ru", "shortest_distances_Å": {"its O to the face's Ru": 2.13, "its Ru to the face's Ru": 2.78}, "its_most_stretched_bond": "Ru–O, by 17%", "bader_charge_of_the_bound_molecule_e": -1.9, "binding_energy_eV": {"r²SCAN+rVV10": -4.76, "rev-vdW-DF2": -4.09, "optB88-vdW": -4.15, "spread": "0.67 eV (14%)"}, "vibrations": "calculated", "desorption": {"log10_prefactor_per_second_at_250_C": 16.8, "log10_rate_constant_per_second": {"r²SCAN+rVV10": [-39.2, -28.5, -21.2], "rev-vdW-DF2": [-31.1, -21.9, -15.7], "optB88-vdW": [-31.9, -22.5, -16.2], "spread": [8.1, 6.6, 5.5]}}}, "fastest_reaction_by_r²SCAN+rVV10_at_250_C": {"equation": "RuO₄ → RuO₃* + O*", "doubts": ["Some of these results are doubtful; see the notes after them."], "sort": "scission of its Ru–O bond", "lengths_at_its_top_Å": {"Ru–O, parting": 2.31}, "bader_charge_of_the_gas's_atoms_at_its_end_e": -2.4, "barrier_eV": "Its top lies below the bound state that is given.", "top_eV": {"r²SCAN+rVV10": -5.26, "rev-vdW-DF2": -4.54, "optB88-vdW": -4.56, "spread": "0.72 eV (14%)"}, "reaction_energy_eV": {"r²SCAN+rVV10": -5.64, "rev-vdW-DF2": -4.83, "optB88-vdW": -4.86, "spread": "0.81 eV (14%)"}, "vibrations": "calculated", "notes_on_the_results": {"doubts": ["One of its bonds parts where no saddle was located, so its saddle is that of another stage.", "Its reaction energy is that of a lower form of the product, to which no way was calculated."]}}, "log10_rate_of_the_fastest_reaction_per_site_per_second": {"r²SCAN+rVV10": [4.3, 4.3, 4.2], "rev-vdW-DF2": [4.3, 4.3, 4.2], "optB88-vdW": [4.3, 4.3, 4.2], "spread": [0.0, 0.0, 0.0]}, "notes_on_the_results": {"doubts": ["The search for poses also met a reacted state (RuO₄ → RuO₂* + O* + O*) at about -6.7 eV in r²SCAN+rVV10, below the bound molecule and every product on the surface that is given. No path to it is given, so the molecule may be held more firmly than these values and rates suggest.", "One of its paths starts from a minimum at about -5.3 eV in r²SCAN+rVV10, which lies below the bound molecule but wasn't counted as whole. A molecule that settles there is held more firmly, and may face higher barriers, than is given."]}}, "Ta₂O₅": {"cell": "1.27 nm², 102 atoms before the gas, 1×1 k-points and 540 eV", "whole_molecule": {"held_by": "1 bond between its O and the face's Ta", "shortest_distances_Å": {"its O to the face's Ta": 2.48}, "bader_charge_of_the_bound_molecule_e": -0.03, "binding_energy_eV": {"r²SCAN+rVV10": -0.76, "rev-vdW-DF2": -0.52, "optB88-vdW": -0.74, "HSE06-D3(BJ)": -0.84, "spread": "0.32 eV (42%)"}, "vibrations": "calculated", "desorption": {"log10_prefactor_per_second_at_250_C": 15.7, "log10_rate_constant_per_second": {"r²SCAN+rVV10": [8.0, 9.5, 10.4], "rev-vdW-DF2": [10.7, 11.7, 12.3], "optB88-vdW": [8.2, 9.6, 10.6], "HSE06-D3(BJ)": [7.0, 8.7, 9.8], "spread": [3.7, 3.0, 2.5]}}}, "fastest_reaction_by_r²SCAN+rVV10_at_250_C": {"equation": "O–H* + RuO₄ → O–RuO₃(OH)*", "doubts": ["Some of these results are doubtful; see the notes after them."], "sort": "addition of the face's O–H to its oxo ligand", "lengths_at_its_top_Å": {"O–H, parting": 1.25, "H–O, forming": 1.19, "Ru–O, forming": 2.07}, "bader_charge_of_the_gas's_atoms_at_its_end_e": -0.27, "barrier_eV": {"r²SCAN+rVV10": 1.48, "rev-vdW-DF2": 1.39, "optB88-vdW": 1.46, "HSE06-D3(BJ)": 1.91, "spread": "0.52 eV (35%)"}, "top_eV": {"r²SCAN+rVV10": 0.72, "rev-vdW-DF2": 0.86, "optB88-vdW": 0.73, "HSE06-D3(BJ)": 1.07, "spread": "0.35 eV (49%)"}, "reaction_energy_eV": {"r²SCAN+rVV10": 0.32, "rev-vdW-DF2": 0.5, "optB88-vdW": 0.33, "HSE06-D3(BJ)": 0.64, "spread": "0.32 eV (100%)"}, "vibrations": "calculated", "log10_prefactor_per_second_at_250_C": 11.0, "notes_on_the_results": {"doubts": ["By r²SCAN+rVV10 at 250 °C its product mostly falls back, so its rate rests on the assumed further step, and would be higher if that is quicker.", "A path with a saddle 0.24 eV lower was passed over, for its poorer product or its other stages."]}}, "log10_rate_of_the_fastest_reaction_per_site_per_second": {"r²SCAN+rVV10": [-18.2, -17.3, -16.7], "rev-vdW-DF2": [-20.4, -19.1, -18.1], "optB88-vdW": [-18.3, -17.4, -16.7], "HSE06-D3(BJ)": [-22.0, -20.4, -19.2], "spread": [3.8, 3.1, 2.5]}}}, "co_reactant_on_the_clean_surface": {"Ru(0001)": {"cell": "1.01 nm², 64 atoms before the gas, 3×3 k-points and 510 eV", "doubts": ["Some of these results are doubtful; see the notes after them."], "whole_molecule": {"held_by": "2 bonds between its H and the face's Ru", "shortest_distances_Å": {"its H to the face's Ru": 1.7}, "its_most_stretched_bond": "H–H, by 28%", "bader_charge_of_the_bound_molecule_e": -0.07, "binding_energy_eV": {"r²SCAN+rVV10": -0.68, "rev-vdW-DF2": -0.51, "optB88-vdW": -0.43, "spread": "0.25 eV (37%)"}, "vibrations": "calculated", "desorption": {"log10_prefactor_per_second_at_250_C": 14.7, "log10_rate_constant_per_second": {"r²SCAN+rVV10": [7.1, 8.5, 9.5], "rev-vdW-DF2": [9.1, 10.2, 10.9], "optB88-vdW": [10.1, 11.0, 11.6], "spread": [3.0, 2.5, 2.1]}}}, "fastest_reaction_by_r²SCAN+rVV10_at_250_C": {"equation": "H₂ → H* + H*", "doubts": ["Some of these results are doubtful; see the notes after them."], "sort": "scission of its H–H bond", "lengths_at_its_top_Å": {"H–H, parting": 1.17}, "bader_charge_of_the_gas's_atoms_at_its_end_e": -0.56, "barrier_eV": {"r²SCAN+rVV10": 0.02, "rev-vdW-DF2": 0.03, "optB88-vdW": 0.04, "spread": "0.02 eV"}, "top_eV": {"r²SCAN+rVV10": -0.66, "rev-vdW-DF2": -0.48, "optB88-vdW": -0.38, "spread": "0.28 eV (42%)"}, "reaction_energy_eV": {"r²SCAN+rVV10": -1.38, "rev-vdW-DF2": -1.17, "optB88-vdW": -1.04, "spread": "0.34 eV (25%)"}, "vibrations": "calculated", "notes_on_the_results": {"doubts": ["By r²SCAN+rVV10 at 250 °C its H could return within a second, so its rate holds only if that H is carried off."]}}, "log10_rate_of_the_fastest_reaction_per_site_per_second": {"r²SCAN+rVV10": [6.3, 6.2, 6.2], "rev-vdW-DF2": [6.3, 6.2, 6.2], "optB88-vdW": [6.3, 6.2, 6.2], "spread": [0.0, 0.0, 0.0]}, "notes_on_the_results": {"doubts": ["The bound molecule has a bond far longer than in the gas (H–H, by 28%), so it's only loosely called whole."]}}}, "comparison": {"about": "These are calculated steps on ideal slabs, and no forecast of whether or where a film grows, even where the methods agree. A rule that we built on such steps called 22 of 50 published cases of selective deposition rightly (44%), where always saying “no selectivity” gets 25. What follows comes from the same states as the rates above. The precursor's uptake is how often an empty site gains it for at least a second. Where the bound molecule stays that long, every collision is assumed to count, less any that a calculated saddle before that state turns back. Otherwise it's the collisions times the chance of its likeliest reaction that leaves its central atom there. It has a range where a product can fall back or carry that atom off, or where the whole molecule, if it ignored its neighbours, would fill most sites but leaves within a second, as the further step that uses that state up takes a second or no time. Where r²SCAN+rVV10 has a by-product leave within that second, its calculated exit is the further step, and gives no range.", "log10_of_the_precursor's_uptake_on_Ru(0001)_over_that_on_Ta₂O₅": {"r²SCAN+rVV10": ["13.4 to 22.5", "11.7 to 21.5", "10.6 to 20.9"], "rev-vdW-DF2": ["15.0 to 24.7", "13.1 to 23.3", "11.7 to 22.4"], "optB88-vdW": ["13.4 to 22.6", "11.8 to 21.6", "10.6 to 21.0"], "spread": [2.2, 1.8, 1.5]}, "at_250_C": "By r²SCAN+rVV10, on Ru(0001) the precursor binds by 4.8 eV and stays, and is assumed to be taken up at every collision, which is an upper limit, as any barrier on its way in is left out. On Ta₂O₅ the precursor is taken up by reacting (O–H* + RuO₄ → O–RuO₃(OH)*), at under 10^-10 s⁻¹, or at about 10^-7 s⁻¹ if that product, which can fall back, is used up at once. On Ta₂O₅ that reaction may have an easier way than the one that is given, so the rate may be too low. Its calculated uptake is at least tenfold faster on Ru(0001) by all 3 methods."}}